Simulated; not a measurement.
{"formula": "Ra2NpO2(PO4)2", "space_group": "C2/m", "property": "relaxed structure and formation energy", "method": {"name": "r²SCAN+U (U = 1 eV on Np)", "program": "dft", "known_error": "On 18 oxides and halides of Np and Pu in our tests, each left out of the fit of its elements' energies, it missed measured formation enthalpies by 0.04 eV per atom on average, but, partly against estimated enthalpies, it put some halides 0.05 to 0.27 too low."}, "notes": ["DFT took every step of the relaxation. No distortion of lower symmetry was looked for, except any that an order of spins or orbitals brings, so the crystal may be unstable against one.", "The values with spin–orbit coupling rest on a further run, with no atom moved and the spins started along c. All the others leave it out.", "The hull is built from a list of measured and predicted phases of these elements, in the same method. Most of those were relaxed by a learned potential and then loosely by DFT, which in a few left the potential's cell as it was.", "The energies of the metals with a U, and of O₂, F₂ and Cl₂, each have a shift that is fitted to measured formation enthalpies.", "A label such as O1 counts that element's sites, in the structure's order.", "The formation energy is relative to bcc Ra, Np's fitted energy, black P (measured enthalpies usually start from red P or else from white P, which lies higher) and O₂'s fitted energy.", "Our list of phases has no other structure of this formula, so none was compared.", "Nearly all the compounds of Ra from which the hull is built are copies of like elements' compounds, so a missing competing phase is likelier than usual.", "The moments on neptunium are the spins alone, without the orbital moment, which opposes the spin and is usually as large or larger. The real moments on neptunium, and their order, may be quite different, or they may vanish.", "Radium and neptunium have no stable isotopes, so this crystal is radioactive.", "The formation energy isn't corrected for spin–orbit coupling.", "In our tests on NpO₂ and PuO₂, the gap in r²SCAN+U was 0.9 to 1.4 eV too narrow (against the measured gaps in McCleskey et al., J. Appl. Phys. 113, 013515, 2013).", "With spin–orbit coupling a gap in r²SCAN+U is usually too narrow, so it needn't be nearer the real one than the gap without.", "r²SCAN+U can choose the wrong magnetic order, or give one to a crystal that really has none."], "caution": "Some of these results are doubtful; see the notes after them.", "values": {"formation_energy_eV_per_atom": -3.058, "energy_above_hull_meV_per_atom": 0, "band_gap_eV": 2.22, "gap_is_direct": false, "least_direct_gap_eV": 2.25, "density_g_per_cm3": 6.11, "volume_Å3_per_atom": 16.51, "magnetic_order": "ferromagnetic", "kind_of_order_is_decided_in_this_method": false, "net_moment_μB_per_formula_unit": 1.0, "band_gap_with_spin_orbit_eV": 1.81, "dimensions_of_bonding": 3, "is_polar": false, "nearest_neighbours_Å": {"P–O": 1.51, "Np–O": 1.77, "Ra–O": 2.73}, "neighbours": {"Ra": "11 O at 2.73 to 3.31 Å", "Np": "6 O (2 at 1.77 and 4 at 2.29 Å, the nearest two 180° apart) [NpO₆ octahedron, uneven bonds, angles 82 to 98°]", "P": "4 O (1 at 1.51, 1 at 1.52 and 2 at 1.57 Å)", "O1": "1 Np at 1.77 Å and 2 Ra at 3.31 Å", "O2": "1 P at 1.52 Å and 3 Ra (1 at 2.97 and 2 at 3.03 Å)", "O3": "1 P at 1.51 Å and 2 Ra at 2.73 and 2.82 Å", "O4": "1 P at 1.57 Å, 1 Np at 2.29 Å and 2 Ra at 3.07 and 3.08 Å"}, "shortest_distances_of_other_pairs_Å": {"Ra–P": 3.45}, "lowest_mixture_of_other_formulas": [{"formula": "Ra2P2O7", "space_group": "Pnma", "share_of_atoms": 0.489, "formation_energy_eV_per_atom": -3.057, "structure_is_by_analogy": true}, {"formula": "RaNp(PO4)2", "space_group": "C2/c", "share_of_atoms": 0.267, "formation_energy_eV_per_atom": -3.133, "structure_is_by_analogy": true}, {"formula": "RaNp2O7", "space_group": "I4_1/amd", "share_of_atoms": 0.222, "formation_energy_eV_per_atom": -3.088, "structure_is_by_analogy": true}, {"formula": "O2", "share_of_atoms": 0.022}], "energy_above_that_mixture_meV_per_atom": -42}, "structure": {"cell": {"a": 12.829, "b": 5.493, "c": 7.197, "beta": 102.46}, "sites": [["Ra", "4i", 0.3365, 0, 0.2926], ["Np", "2a", 0, 0, 0], ["P", "4i", 0.3563, 0, 0.7785], ["O", "4i", 0.0318, 0, 0.7729], ["O", "4i", 0.2478, 0, 0.6415], ["O", "4i", 0.4479, 0, 0.6766], ["O", "8j", 0.1361, 0.2747, 0.0849]], "relaxed_in": "r²SCAN+U (U = 1 eV on Np)", "before_relaxation": {"source": "a guess, made by putting other elements into another crystal's structure, with its cell estimated from like compounds, by learned potentials and a fit to DFT's volumes", "space_group": "C2/m", "cell": {"a": 12.808, "b": 5.489, "c": 7.154, "beta": 102.04}, "sites": [["Ra", "4i", 0.3378, 0, 0.2924], ["Np", "2a", 0, 0, 0], ["P", "4i", 0.3539, 0, 0.7714], ["O", "4i", 0.034, 0, 0.7659], ["O", "4i", 0.2454, 0, 0.6269], ["O", "4i", 0.4493, 0, 0.6723], ["O", "8j", 0.1402, 0.2727, 0.0897]]}}, "notes_on_the_results": {"notes": ["Another state ties with parallel spins, which are shown by convention.", "The lowest orders that were compared lie within 1 meV per magnetic atom of each other, so in this method the crystal would order only below about 10 K, if at all, unless other pairs of spins couple more strongly.", "Through its 11 O, Ra shares edges with 7 Ra, 3 Np and 4 P, and a corner with 1 P. Through its 6 O, Np shares edges with 6 Ra, and corners with 4 P. Through its 4 O, P shares edges with 4 Ra, and corners with 1 Ra and 2 Np.", "The relaxed crystal is itself among the listed phases, one built by analogy with a form of Ba₂UP₂O₁₀.", "The magnetic order is undecided, since the lowest states are too close to rank with confidence.", "The gap depends on the order: in r²SCAN+U and on the same k-points, another state, with opposed spins and no net moment, has a gap that is 0.07 eV wider.", "Occupations of the f shells' natural orbitals, out of 1 for each spin, with U = 1 eV on Np: Np, majority 1.00, 0.63, 0.28 × 2, 0.12, 0.11, 0.03 and minority 0.60, 0.25 × 2, 0.09 × 2, 0.03, 0.00. These 5f orbitals are found without spin–orbit coupling, which would mix them, so the real states are combinations of them.", "The electrons with a U may settle in several states, and this is the lowest that a search found in this cell.", "The band gap is indirect, from a point near k = (0, 0.32, 0) to the zone-boundary point k = (1, 0, −0.5). Both edges of the gap belong to the majority spin. The least direct gap within one spin lies at the zone-boundary point k = (0.5, 0.5, −0.5). Here k is in the reciprocal axes of the conventional cell."]}, "run_times": {"relaxation_and_ground_state": ["r²SCAN+U single point, 11 runs: from 18 s (15 atoms, 32 k-points, spin-polarised, light settings) to 64 s (30 atoms, 16 k-points, spin-polarised, light settings) on 4 vCPUs (Intel Xeon), summing to 5.7 min.", "r²SCAN+U single point, 7 runs (spin-polarised): from 16 s (30 atoms, 18 k-points, light settings) to 97 s (30 atoms, 120 k-points) on 16 vCPUs (Intel Xeon), summing to 4.8 min.", "r²SCAN+U search for the lowest filling of the orbitals, 2 runs (15 atoms, 15 k-points, spin-polarised, light settings): 20 to 26 s each on 4 vCPUs (Intel Xeon).", "r²SCAN+U relaxation (15 atoms, 48 k-points, spin-polarised, 9 steps): 92 s on 16 vCPUs (Intel Xeon).", "r²SCAN+U single point with band energies, 2 runs (15 atoms, 240 k-points, spin-polarised): 56 s (bands at 63 k-points) and 57 s (bands at 94 k-points) on 16 vCPUs (Intel Xeon).", "r²SCAN+U single point with band energies (15 atoms, 30 k-points, bands at 18 k-points, spin-polarised): 33 s on 4 vCPUs (Intel Xeon).", "r²SCAN+U+SOC single point with band energies, 2 runs (15 atoms, 30 k-points): 72 s (bands at 18 k-points) and 8.4 min (with a search for the band edges over many further k-points) on 16 vCPUs (Intel Xeon).", "Together these used 5.2 vCPU-hours."]}}